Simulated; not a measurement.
{"formula": "LaGaSe2", "space_group": "Pmc2_1", "property": "band gap under pressure", "method": {"name": "r²SCAN+rVV10, from cells of slightly less and more volume with the shape and atoms relaxed, at 0 K", "program": "dft", "known_error": "In our tests of r²SCAN on nine mostly stiff crystals without moments, the gap's dE/d ln V was on average 1.0 eV from the measured one and its dE/dP 7 meV per GPa, though a soft crystal's error per GPa can be many times that."}, "caution": "Some of these results are doubtful; see the notes after them.", "structure": {"cell": {"a": 4.231, "b": 5.85, "c": 7.971}, "sites": [["La", "2a", 0, 0.1296, 0], ["Ga", "2b", 0.5, 0.4617, 0.1688], ["Se", "2a", 0, 0.374, 0.3599], ["Se", "2b", 0.5, 0.1204, 0.7198]], "relaxed_in": "r²SCAN+rVV10", "starting_structure": "a calculated one from the Alexandria database"}, "values": {"gap_slope_with_pressure_meV_per_GPa": -23.2, "gap_slope_with_log_volume_eV": 1.5, "least_direct_gap_slope_with_log_volume_eV": 0.81, "hydrostatic_bulk_modulus_GPa": 64.6}, "ground_state": {"method": "r²SCAN+rVV10", "program": "dft", "energy_above_hull_meV_per_atom": 37, "band_gap_eV": 0.81, "magnetic_order": "none"}, "notes_on_the_results": {"notes": ["With 2% less and more volume (steps of 0.02 in ln V), and the shape and atoms relaxed, the pressure changes by +1.35 and −1.24 GPa, which is a bulk modulus of 64.6 GPa. Each 1% of volume changes a by 0.37%, b by 0.24% and c by 0.39%.", "The r²SCAN+rVV10 gap changes by −30 meV when squeezed and by +30 meV when stretched, so dE/d ln V is 1.50 eV and dE/dP is −23.2 meV per GPa.", "The least direct gap changes by −15 meV when squeezed and by +17 meV when stretched, so its dE/d ln V is 0.81 eV and its dE/dP is −12.6 meV per GPa.", "A slope of under 1 eV in the volume is within the method's error, so even its sign is unsure.", "The remaining notes are on the crystal's structure and ground state.", "Another structure of this formula, one from Alexandria in space group Pm, lies 9 meV per atom below the crystal.", "At its size, the gap in r²SCAN+rVV10 is typically 20 to 40% too narrow, by our tests, and can be under half the real one."]}, "run_times": {"this_property": ["r²SCAN+rVV10 relaxation in a fixed cell, 6 runs (8 atoms, 200 k-points): from 5 s (1 step) to 14 s (5 steps) on 16 vCPUs (AMD EPYC), summing to 57 s.", "r²SCAN+rVV10 single point with band energies, 3 runs (8 atoms, 120 k-points, bands at 46 k-points): 13 to 31 s each on 4 vCPUs, summing to 58 s.", "Together these used 19 vCPU-minutes."]}}